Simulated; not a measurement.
{"formula": "LaMg4Ru", "space_group": "Pmma", "property": "optical response and colour of a metal", "method": {"name": "r²SCAN", "program": "dft", "known_error": "In our tests on 21 metals, its reflectance near 633 nm missed the measured one by 4 percentage points in the median, but by 19 to 28 in copper, TiN and AuAl₂, and in an earlier test by 38 in VN."}, "notes": ["The spectrum is that of independent particles, without local fields or spin–orbit coupling. The free electrons' damping isn't calculated, but taken as 0.1 eV. The transitions between bands are smeared by 0.1 eV, and their lifetimes, which would smooth peaks and dips, are left out.", "A reflectance is a flat surface's at normal incidence, and the colour is that of its mirror reflection in daylight. They and ε are means over polarisations. The film is free-standing and has that mean ε, and the sunlight is AM1.5G. The sphere is far smaller than the wavelength, and a value for a range is a mean over photon energy.", "r²SCAN misplaces the f levels of La, so the transitions from or to them are unreliable.", "The lowest plasmon is taken as the first energy at which ε₁ rises through zero with an ε₂ under 2, or under 5 if that zero is sharp. The strongest peak of energy loss can lie far higher. Over 8 eV ε₁ often grazes zero, so the plasmon can be many eV wide, and another zero could have counted. Its energy hasn't been tested against measurement."], "structure": {"cell": {"a": 8.477, "b": 4.526, "c": 7.33}, "sites": [["La", "2e", 0.25, 0, 0.4353], ["Mg", "2a", 0, 0, 0], ["Mg", "2f", 0.25, 0.5, 0.0355], ["Mg", "4j", 0.0588, 0.5, 0.7072], ["Ru", "2e", 0.25, 0, 0.7601]], "relaxed_in": "r²SCAN", "starting_structure": "a calculated one from the Alexandria database"}, "values": {"unscreened_plasma_energy_of_free_electrons_eV": 3.44, "least_unscreened_plasma_energy_over_polarisations_eV": 2.81, "polarisation_of_plasmon_and_onset": "along b", "lowest_plasmon_eV": 11.36, "interband_onset_eV": null, "reflectance_percent": {"450 nm": 56, "550 nm": 57, "633 nm": 57, "650 nm": 57}, "permittivity_at_633_nm": {"ε1": -4.4, "ε2": 16}, "interband_ε2": {"0.5 eV": 71, "0.75 eV": 49, "1 eV": 32, "1.25 eV": 26, "1.5 eV": 23, "2 eV": 16, "3 eV": 9.4, "5 eV": 4.6}, "plasmonic_quality_−ε1/ε2_at_633_nm": 0.28, "colour_CIELAB": {"L*": 80, "a*": 0, "b*": 1, "C*": 1}, "sunlight_absorbed_by_an_opaque_piece_percent": 38, "daylight_through_a_10_nm_film_percent": 29, "width_of_hyperbolic_range_eV": 0.0, "absorption_of_a_small_sphere_in_water_um2_per_um3": {"400 to 700 nm": 21, "700 to 1350 nm": 5.8}, "mean_interband_ε2_from_800_to_2500_nm": 37}, "ground_state": {"method": "r²SCAN", "program": "dft", "energy_above_hull_meV_per_atom": 2, "magnetic_order": "none"}, "notes_on_the_results": {"notes": ["The free electrons' plasma energy is 3.44 eV (2.8 along a, 4.0 along b and 3.4 along c). The plasmon is given for light polarised along b, where the crystal conducts best. With the transitions between bands, the lowest plasmon lies at 11.36 eV, where that polarisation's ε₁ rises through zero and ε₂, with the free electrons' part, is 0.56.", "For light polarised along b, the ε₂ of the transitions between bands is already over 1 at 0.3 eV, the lowest energy that is looked at, so no onset is given. A clear window, in which it stays under 1 just above the plasmon, is looked for only where the plasmon lies under 5 eV.", "At 633 nm, depending on the polarisation, it reflects 53% along a, 61% along b and 56% along c, a contrast of 8 points.", "The absorption of a small sphere of it in water has no strong, clear peak between 0.5 and 5 eV, but rises to 111 μm² per μm³ by 5 eV. The sphere's plasmon needs ε₁ near −3.5 and a small ε₂.", "From 1.29 eV to 1.47 eV, ε₁ is negative for one polarisation and positive for another. But to count as hyperbolic it has to be larger in size than ε₂ in both, and no such range is 0.05 eV wide. Within that stretch it comes nearest at 1.36 eV, where ε is −10 + 22i along a, −15 + 25i along b and 2.7 + 28i along c."]}, "run_times": {"this_property": ["r²SCAN single point with independent-particle optics (12 atoms, 224 k-points, 113 empty bands, k·p interpolation between the k-points): 47 min on 4 vCPUs (AMD EPYC)."]}}